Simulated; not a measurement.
{"formula": "CrI3", "space_group": "R-3", "property": "infrared spectrum", "method": {"name": "r²SCAN+U+rVV10 (U = 1 eV on Cr), from the harmonic vibrations at Γ and the Born charges, with those charges from Berry phases, and with the electronic permittivity in HSE06", "program": "dft", "known_error": "In our tests of r²SCAN on 200 measured infrared and Raman lines of 41 crystals, half of the frequencies were within 1.6% and nine in ten within 7%, soft ones worst, but no intensity was compared with a measurement; none of those tests was on a magnet."}, "notes": ["In our tests HSE06's electronic permittivity was 5% below the measured one in MnO, and 7 to 25% below PBEsol+U's in four oxides.", "By symmetry, the optical modes are 4Ag + 4Eg, seen in Raman spectra alone; and 3Au + 3Eu, seen in infrared spectra alone.", "Only a few kinds of bond are examined in naming a mode's motion, so it may also stretch others.", "The lines are at their harmonic, transverse frequencies. Stability away from Γ wasn't calculated. Intensities are areas, averaged over directions and for a mole of the formula as it's written. A relative one has the largest as 100, and is null where symmetry forbids the line. Brackets give the direction of the field that is absorbed. Only the main shares of the kinetic energy are given.", "The values leave out spin–orbit coupling.", "The remaining notes are on the crystal's structure and ground state.", "In our tests on five chlorides and bromides, the gap in r²SCAN with a U was up to 1.5 eV too narrow.", "With spin–orbit coupling a gap in r²SCAN+U+rVV10 is usually too narrow, so it needn't be nearer the real one than the gap without.", "r²SCAN+U+rVV10 can choose the wrong magnetic order, or give one to a crystal that really has none."], "structure": {"cell": {"a": 6.914, "c": 19.917}, "sites": [["Cr", "6c", 0, 0, 0.1663], ["I", "18f", 0.0014, 0.3518, 0.4212]], "relaxed_in": "r²SCAN+U+rVV10 (U = 1 eV on Cr)", "starting_structure": "a calculated one from the Open Quantum Materials Database"}, "values": {"infrared_active_lines": 6, "strongest_line_cm-1": 219, "its_intensity_km_per_mol": 262, "total_intensity_km_per_mol": 290, "highest_polar_longitudinal_frequency_cm-1": 256, "lines": [{"frequency_cm-1": 54, "symmetry": "Eg", "relative_intensity": null, "raman_active": true, "kinetic_energy": "I 100%"}, {"frequency_cm-1": 64, "symmetry": "Au (∥ c)", "relative_intensity": 0, "raman_active": false, "kinetic_energy": "I 98%"}, {"frequency_cm-1": 79, "symmetry": "Ag", "relative_intensity": null, "raman_active": true, "kinetic_energy": "I 100%"}, {"frequency_cm-1": 84, "symmetry": "Eu (⊥ c)", "relative_intensity": 0, "raman_active": false, "kinetic_energy": "I 97%"}, {"frequency_cm-1": 91, "symmetry": "Ag", "relative_intensity": null, "raman_active": true, "kinetic_energy": "I 86%"}, {"frequency_cm-1": 102, "symmetry": "Eg", "relative_intensity": null, "raman_active": true, "kinetic_energy": "I 99%"}, {"frequency_cm-1": 105, "symmetry": "Eg", "relative_intensity": null, "raman_active": true, "kinetic_energy": "I 92%"}, {"frequency_cm-1": 111, "symmetry": "Eu (⊥ c)", "relative_intensity": 1, "raman_active": false, "kinetic_energy": "I 100%"}, {"frequency_cm-1": 125, "symmetry": "Au (∥ c)", "relative_intensity": 0, "raman_active": false, "kinetic_energy": "I 100%"}, {"frequency_cm-1": 126, "symmetry": "Ag", "relative_intensity": null, "raman_active": true, "kinetic_energy": "I 100%"}, {"frequency_cm-1": 209, "symmetry": "Ag", "relative_intensity": null, "raman_active": true, "kinetic_energy": "Cr 86%", "motion": "stretches Cr–I"}, {"frequency_cm-1": 219, "symmetry": "Eu (⊥ c)", "relative_intensity": 100, "raman_active": false, "kinetic_energy": "Cr 85%", "motion": "stretches Cr–I"}, {"frequency_cm-1": 231, "symmetry": "Eg", "relative_intensity": null, "raman_active": true, "kinetic_energy": "Cr 90%", "motion": "stretches Cr–I"}, {"frequency_cm-1": 252, "symmetry": "Au (∥ c)", "relative_intensity": 9, "raman_active": false, "kinetic_energy": "Cr 86%", "motion": "stretches Cr–I"}]}, "ground_state": {"method": "r²SCAN+U+rVV10", "program": "dft", "energy_above_hull_meV_per_atom": 0, "magnetic_order": "ferromagnetic"}, "notes_on_the_results": {"notes": ["The Born charges, as means over directions and each element's atoms, are 1.96 for Cr and −0.65 for I. A line's dipole needn't follow from the mean Born charges, since their principal values run from 1.01 to 2.43 for Cr and from −1.31 to 0.00 for I."]}, "run_times": {"this_property": ["r²SCAN+U+rVV10 finite-difference Γ-point phonons with their ground state (8 atoms, 98 k-points, spin-polarised): 78 s on 16 vCPUs (AMD EPYC).", "r²SCAN+U+rVV10 single point with Berry-phase polarisation, 9 runs (8 atoms, 6×6×6 k-mesh, spin-polarised): 14 to 55 s each on 16 vCPUs (AMD EPYC), summing to 6.3 min.", "HSE06 single point (8 atoms, 50 k-points, spin-polarised): 33 s on 16 vCPUs (AMD EPYC).", "HSE06 DFPT permittivity and Born charges with their ground state (8 atoms, 50 k-points, further k-points of its own for the field's response, spin-polarised): 5.5 min on 32 vCPUs (AMD EPYC).", "Together these used 5.1 vCPU-hours."]}}